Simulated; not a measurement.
{"property": "XPS core-level shifts at a defect", "host": "Hf₀.₅Zr₀.₅O₂ in hafnia's polar orthorhombic form, with Hf and Zr in alternate (001) planes", "formula": "HfZrO4", "space_group": "Pc", "defect": "N on a site of O", "symbol": "N_O(+1)", "charge": 1, "series": ["Core-level shifts of N in Hf₀.₅Zr₀.₅O₂ in hafnia's polar orthorhombic form, with Hf and Zr in alternate (001) planes", "Core-level shifts of the host's atoms around a guest on a site of O in Hf₀.₅Zr₀.₅O₂ in hafnia's polar orthorhombic form, with Hf and Zr in alternate (001) planes"], "method": "Every value is calculated by DFT, and not measured, in the plane-wave PAW program VASP 6.6.1. The cell has 144 sites, on a lattice from r²SCAN in our DFT code, with one mean-value k-point, a cutoff of 410 eV and the PAW files Hf_sv_GW, N, O and Zr_sv. The start is the lowest state of this charge in an earlier search of many sites, shapes and spins, in r²SCAN and HSE06. Its relaxation is in the meta-GGA r²SCAN, as a closed shell. That state's bonds, charges and core levels are used to choose at most three atoms, within 5.5 Å of the defect. On that structure, r²SCAN, the screened hybrid HSE06 and the GGA PBEsol give each one's binding energy as the difference of two total energies (ΔSCF), without and with a whole core hole. Its electron leaves the cell, the valence electrons relax, and the atoms and the other core electrons are held. The hole has no spin, and there is no spin–orbit coupling. Such an energy holds a constant of the PAW file, so only its shift is given, from a reference in the same supercell. Our own code aligns each cell with the perfect one by its far atoms' core levels, and takes out the potential of a charged defect's images, as Kumagai and Oba's point charges (Phys. Rev. B 89, 195205) in the crystal's calculated static permittivity. Bader charges are from critic2, with the smooth valence density summed in the whole density's basins, so they can differ from all-electron ones. The warm-ups start from neutral atoms' density, which in a charged cell draws a harmless warning from VASP's mixer (BRMIX).", "definitions": "A positive shift is to a higher binding energy. It's that between two peaks of one sample, with one Fermi level, in the limit of few defects. A defect that moves the Fermi level also moves all the peaks together, which isn't counted. A charged defect's own potential is counted, with no screening by free carriers or by a nearby defect of the other sign. The initial-state part is from the Kohn–Sham core level in the ground state, and the screening part is the rest, which is negative where the electrons screen the hole better than at the reference. The final state is the one that an SCF with a closed shell reached, and there are no satellites, widths or intensities. Few atoms lie beside a dilute defect, so a shift doesn't show that its peak could be seen. A small v is a vacancy.", "lab_check": "This method missed its lab check, whose mark was a mean miss of 25%. On 36 shifts of a host's atom with one or two known bonds changed, r²SCAN's mean miss was 0.63 eV, or 56% of the measured shifts' mean size (59% in HSE06 and 52% in PBEsol). Of the 34 that were measured at 0.3 eV or more, it gave 33 the right sign and 1 almost no shift, but it gave the smaller shift of Si–H in silicon the wrong sign. All are lines of O, C, Si, Ge or As, so no metal's line was checked, and none was measured at a lone defect in a bulk crystal. They are of the same bond at a surface, at an interface or in a film, where its strain, screening and charge differ. Our shift was too large in 13 of the 14 where our defect was charged (mostly O–H), and too small in 15 of the 22 where it was neutral. On 6 shifts between two forms of a guest, mostly in heavily doped or implanted samples, r²SCAN's mean miss was 2.55 eV (89%), with every sign right. Most of that miss is from two shifts in SiO₂ between forms of opposite charge, which it made about 2.5 times too large.", "known_error": "In our tests in r²SCAN, a cell about twice as large moved 35 shifts at 16 charged defects by a mean 0.02 eV (1.5% of their mean size) and at most 0.08, and 12 shifts at 6 neutral ones by a mean 0.04 eV (6%) and at most 0.15, at a deep defect in silicon. A cutoff of 600 eV with harder PAW files for the light elements moved 20 shifts by a mean 0.01 eV (0.7%). Like atoms' core levels in the perfect cells differ by up to 0.04 eV, and mostly by under 0.01, so a shift of under 0.1 eV means little. Searching 61 defects again, with three times the random moves, found a lower state at 7 of their 183 stable charges (4%).", "notes": ["In our tests on a few gas molecules, this PAW file for Hf, with its frozen core, made Hf 4f shifts from the HfO₂ molecule's line about 0.3 eV (19%) larger than all-electron ΔSCF's in PySCF."], "lines": [{"line": "N 1s", "atom": "N1", "which": "the defect's own N", "neighbours_in_r²SCAN": "1 O at 1.54 Å, 2 Hf at 2.15 to 2.20 Å and 2 Zr at 2.29 to 2.91 Å", "Bader_charge_in_r²SCAN_e": -0.98, "against": "the line of N_O(-1) in the same crystal", "shift_eV": {"r²SCAN": 2.69, "HSE06": 2.75, "PBEsol": 2.54}, "agreement_between_methods": "The three methods agree on the sign. They span 0.21 eV, or 8% of their mean size.", "parts_in_r²SCAN_eV": {"initial_state": 2.41, "screening": 0.28}, "alignment_and_images_included_in_r²SCAN_eV": 0.27, "reference_sites_in_r²SCAN": [{"neighbours": "2 Hf at 2.09 to 2.18 Å, 2 Zr at 2.10 to 2.17 Å and 4 O at 2.57 to 2.69 Å", "Bader_charge_e": -1.66}]}, {"line": "Hf 4f", "atom": "Hf4", "which": "the Hf whose bonds the defect changes most, or one of several such, which is on or near a site of its own, 2.2 Å from the nearest part of the defect", "neighbours_in_r²SCAN": "6 O at 2.03 to 2.18 Å and 1 N at 2.20 Å", "Bader_charge_in_r²SCAN_e": 2.59, "against": "the line of Hf in the perfect crystal", "shift_eV": {"r²SCAN": -0.15, "HSE06": -0.15, "PBEsol": -0.13}, "agreement_between_methods": "The three methods agree on the sign. They span 0.02 eV, or 14% of their mean size.", "parts_in_r²SCAN_eV": {"initial_state": -0.11, "screening": -0.04}, "alignment_and_images_included_in_r²SCAN_eV": 0.14, "reference_sites_in_r²SCAN": [{"neighbours": "7 O at 2.04 to 2.25 Å", "Bader_charge_e": 2.66}]}, {"line": "O 1s", "atom": "O2", "which": "the O whose bonds the defect changes most, or one of several such, which is on or near a site of its own, 1.5 Å from the nearest part of the defect", "neighbours_in_r²SCAN": "1 N at 1.54 Å, 1 Hf at 2.03 Å and 1 Zr at 2.15 Å", "Bader_charge_in_r²SCAN_e": -0.93, "against": "the line of O on the same kind of site in the perfect crystal", "shift_eV": {"r²SCAN": 1.9, "HSE06": 1.91, "PBEsol": 1.88}, "shift_from_the_mean_line_of_all_its_sites_eV": {"r²SCAN": 1.68, "HSE06": 1.67, "PBEsol": 1.65}, "agreement_between_methods": "The three methods agree on the sign. They span 0.03 eV, or 2% of their mean size.", "parts_in_r²SCAN_eV": {"initial_state": 1.98, "screening": -0.08}, "alignment_and_images_included_in_r²SCAN_eV": 0.14, "reference_sites_in_r²SCAN": [{"share": 0.25, "neighbours": "2 Hf at 2.12 to 2.24 Å and 2 Zr at 2.15 to 2.26 Å", "Bader_charge_e": -1.34, "shift_from_the_mean_eV": 0.21}, {"share": 0.25, "neighbours": "2 Hf at 2.13 to 2.25 Å and 2 Zr at 2.13 to 2.26 Å", "Bader_charge_e": -1.34, "shift_from_the_mean_eV": 0.23}, {"is_this_atom's": true, "share": 0.25, "neighbours": "2 Hf at 2.04 to 2.13 Å and 1 Zr at 2.17 Å", "Bader_charge_e": -1.32, "shift_from_the_mean_eV": -0.22}, {"share": 0.25, "neighbours": "2 Zr at 2.04 to 2.16 Å and 1 Hf at 2.13 Å", "Bader_charge_e": -1.32, "shift_from_the_mean_eV": -0.22}]}], "structure_in_r²SCAN": {"shape": "One N lies 0.37 Å from a 3-fold site of O, with 1 O at 1.54 Å, 2 Hf at 2.15 to 2.20 Å and 2 Zr at 2.29 to 2.91 Å. Of the host's other atoms, these have drawn apart: Hf–O from 2.14 to 3.09 Å. The site of O that holds N is of kind 3 of 4, which has 2 Hf at 2.04 to 2.13 Å and 1 Zr at 2.17 Å in the perfect crystal.", "largest_force_eV_per_Å": 0.03, "triplet_above_the_closed_shell_at_this_structure_and_k_point_eV": 3.35, "nearest_and_most_shifted_atoms": {"columns": "atom, x, y and z (Å from the defect's middle), Bader charge (e), and initial-state shift (eV; Hf 4f, N 1s, O 1s and Zr 3d) from its own site in the perfect crystal, or for one of the defect's own atoms from its reference", "rows": ["N1 0.000 0.000 0.000 -0.98 +2.41", "O2 -1.498 -0.368 -0.047 -0.93 +1.98", "Hf3 1.211 -1.588 0.794 +2.62 -0.01", "Hf4 -1.411 1.428 0.905 +2.59 -0.11", "Zr5 0.843 1.180 -1.770 +2.65 +0.12", "O6 -0.361 -2.610 -0.502 -1.33 +0.06", "O7 -0.345 2.624 -0.452 -1.34 +0.19", "O8 -0.852 0.170 -2.606 -1.30 +0.04", "O9 -0.926 0.273 2.679 -1.32 +0.03", "O10 2.820 -0.441 0.056 -1.32 +0.30", "Zr11 -1.643 -1.544 -1.845 +2.67 +0.03", "O12 1.744 -0.492 -2.512 -1.31 +0.08", "O13 2.233 2.160 -0.457 -1.35 +0.11", "O14 1.714 -0.518 2.581 -1.32 +0.14", "O15 -0.197 -2.490 2.061 -1.34 +0.20", "O16 -0.140 2.611 2.088 -1.33 +0.31", "O17 -2.987 2.160 -0.416 -1.35 +0.23", "O18 -0.145 -2.520 -3.041 -1.33 +0.28", "O19 -3.004 -2.658 -0.450 -1.35 +0.30", "O20 -3.468 -0.449 2.471 -1.33 +0.29", "O21 -4.838 0.142 0.065 -1.33 +0.24"]}, "references": {"N_O(-1)": "One N lies on a 4-fold site of O, with 2 Hf at 2.09 to 2.18 Å, 2 Zr at 2.10 to 2.17 Å and 4 O at 2.57 to 2.69 Å. The site of O that holds N is of kind 1 of 4, which has 2 Hf at 2.12 to 2.24 Å and 2 Zr at 2.15 to 2.26 Å in the perfect crystal."}, "primitive_cell_Å": ["0.0000 5.0511 0.0000", "-0.0077 0.0000 5.0781", "5.2654 0.0000 -0.0080"], "supercell_matrix": [[-2, 1, -1], [1, -2, -1], [-1, -2, 1]], "nearest_image_Å": 12.5}, "run_times": ["r²SCAN relaxation in VASP, with core levels and a triplet's single point, 2 runs (144 atoms): 655 to 1,362 s each on 16 vCPUs (AMD EPYC, Intel Xeon).", "r²SCAN relaxation of the perfect cell in VASP, with core levels (144 atoms): 748 s on 16 vCPUs (AMD EPYC).", "r²SCAN single point in VASP, and its Bader charges in critic2, 3 runs (144 atoms): 170 to 322 s each on 16 vCPUs (AMD EPYC, Intel Xeon).", "r²SCAN single points without a core hole and with each, in VASP, from a semilocal warm-up, 4 runs (144 atoms): 438 to 1,071 s each on 16 vCPUs (AMD EPYC, Intel Xeon).", "HSE06 single point without a core hole, in VASP, from a semilocal warm-up, 3 runs (144 atoms): 1,276 to 1,847 s each on 16 vCPUs (AMD EPYC).", "HSE06 single point with a core hole, in VASP, from a semilocal warm-up, 9 runs (144 atoms): 915 to 1,594 s each on 16 vCPUs (AMD EPYC, Intel Xeon).", "PBEsol single points without a core hole and with each, in VASP, from a semilocal warm-up, 4 runs (144 atoms): 208 to 739 s each on 16 vCPUs (AMD EPYC).", "PBEsol single point without a core hole, in VASP, from a semilocal warm-up (144 atoms): 122 s on 16 vCPUs (AMD EPYC)."]}